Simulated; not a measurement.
{"formula": "La2NiCu3Ge4", "space_group": "P-4m2", "property": "electric field gradients and quadrupole couplings", "method": {"name": "r²SCAN", "program": "our DFT code", "known_error": "In our tests on 74 crystals, 83 quadrupole couplings of various elements lay typically 10% from the measured ones, and within 25% four times in five, though small ones can be far off."}, "notes": ["The gradients are for atoms at rest. Vzz is the tensor's principal value of largest size. A coupling is the size of eQVzz/h, for the isotope's tabulated quadrupole moment Q (Stone, IAEA, INDC(NDS)-0833, 2021). A site's number counts its element's sites in the structure's order.", "The gradient at Ni is less sure than the known error says. In our repeats of gradients over 0.3 × 10²¹ V/m² that passed our other checks, our DFT code's and VASP's sizes differed by over a quarter at 17 of 48 sites of Ni and 12 of 44 of Ir, against 4% of all others."], "caution": "Some of these results are doubtful; see the notes after them.", "values": {"sites": {"La": {"Vzz_1e21_V_per_m2": 3.16, "asymmetry": 0.44, "isotope": "139La", "quadrupole_coupling_size_MHz": 15.8, "highest_NQR_line_MHz": 3.31}, "Ni": {"Vzz_1e21_V_per_m2": -0.53, "asymmetry": 0.0, "isotope": "61Ni", "quadrupole_coupling_size_MHz": 2.08, "highest_NQR_line_MHz": 1.04}, "Cu1": {"Vzz_1e21_V_per_m2": -0.26, "asymmetry": 0.0, "Vzz_axis": "along c", "isotope": "63Cu", "quadrupole_coupling_size_MHz": 1.37, "highest_NQR_line_MHz": 0.684}, "Cu2": {"Vzz_1e21_V_per_m2": 0.09, "asymmetry": 0.12, "Vzz_axis": "at right angles to c", "isotope": "63Cu", "quadrupole_coupling_size_MHz": 0.5, "highest_NQR_line_MHz": 0.25}, "Ge1": {"Vzz_1e21_V_per_m2": -12.7, "asymmetry": 0.0, "isotope": "73Ge", "quadrupole_coupling_size_MHz": 60.0, "highest_NQR_line_MHz": 10.0}, "Ge2": {"Vzz_1e21_V_per_m2": -12.8, "asymmetry": 0.0, "isotope": "73Ge", "quadrupole_coupling_size_MHz": 60.6, "highest_NQR_line_MHz": 10.1}, "Ge3": {"Vzz_1e21_V_per_m2": 2.75, "asymmetry": 0.79, "isotope": "73Ge", "quadrupole_coupling_size_MHz": 13.0, "highest_NQR_line_MHz": 2.06}}}, "structure": {"cell": {"a": 4.25, "c": 9.896}, "sites": [["La", "2g", 0, 0.5, 0.2441], ["Ni", "1a", 0, 0, 0], ["Cu", "1b", 0.5, 0.5, 0], ["Cu", "2g", 0, 0.5, 0.6291], ["Ge", "1c", 0.5, 0.5, 0.5], ["Ge", "1d", 0, 0, 0.5], ["Ge", "2g", 0, 0.5, 0.8785]], "relaxed_in": "r²SCAN", "starting_structure": "a calculated one from the Alexandria database"}, "ground_state": {"method": "r²SCAN", "program": "our DFT code", "energy_above_hull_meV_per_atom": 50, "magnetic_order": "none"}, "notes_on_the_results": {"notes": ["At Cu2, a coarser mesh of k-points changes the gradient by 15%.", "By Löwdin's projections, Cu1's d orbitals hold 9.68 electrons, and dxy + dx²−y² − (dxz + dyz)/2 − dz² is +0.01, with z along the axis of Vzz; Cu2's d orbitals hold 9.67 electrons, and dxy + dx²−y² − (dxz + dyz)/2 − dz² is 0.00, with z along the axis of Vzz. These counts move charge from anions to cations, so they compare only between sites with like neighbours, and to about 0.03 electron. A positive imbalance makes Vzz more positive, but uneven p orbitals, which aren't counted, often outweigh it.", "At La, Ni, Ge1, Ge2 and Ge3, a coarser mesh of k-points may change the gradient by up to a quarter, or by 0.04 × 10²¹ V/m² where it is small."]}, "run_times": {"this_property": ["Our DFT code, r²SCAN single point with electric field gradients (10 atoms, 2,250 k-points): 29 s on 16 vCPUs (AMD EPYC).", "Our DFT code, r²SCAN single point with electric field gradients (10 atoms, 1,024 k-points): 72 s on 4 vCPUs (AMD EPYC).", "Our DFT code, r²SCAN single point (10 atoms, 486 k-points): 49 s on 4 vCPUs (AMD EPYC).", "Together these used 16 vCPU-minutes."]}}